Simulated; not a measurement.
{"formula": "HgCd2Te3", "space_group": "Cc", "property": "second-order optical susceptibility", "method": {"name": "r²SCAN perturbation theory to third order, for the electrons at low frequency with the ions held, on the structure from r²SCAN+rVV10", "program": "The DFT code, with our own scripts for the figures over directions", "known_error": "The error of these figures isn't known, since our tests against measurement counted no such run."}, "notes": ["The response has local fields but no excitons, and keeps r²SCAN's own gap, which is about 0.6 eV on its k-mesh, though a mesh can miss the band edges.", "If spin–orbit coupling, which this response leaves out, makes the real gap narrower than r²SCAN's is without it, the electrons' response is probably larger, and if it closes or inverts the gap these values don't hold.", "The remaining notes are on the crystal's structure and ground state.", "The ground state's two gaps alone don't show whether spin–orbit coupling has inverted the bands.", "Without spin–orbit coupling, a narrow gap in r²SCAN+rVV10 of a compound of Sb, Te, Hg or Tl can be too wide as well as too narrow.", "With spin–orbit coupling a gap in r²SCAN+rVV10 is usually too narrow, unless the bands are inverted, so it needn't be nearer the real one than the gap without."], "caution": "Some of these results are doubtful; see the notes after them.", "values": {"powder_d_pm_per_V": null, "largest_d_with_pump_and_harmonic_polarised_alike_pm_per_V": null}, "structure": {"cell": {"a": 7.985, "b": 13.828, "c": 7.989, "beta": 109.52}, "sites": [["Hg", "4a", 0, 0.0832, 0], ["Cd", "4a", -0.0007, 0.4168, 0.0005], ["Cd", "4a", 0.0005, 0.25, 0.5005], ["Te", "4a", 0.3751, 0.2497, 0.6261], ["Te", "4a", 0.3744, 0.4164, 0.1247], ["Te", "4a", 0.3759, 0.0835, 0.126]], "relaxed_in": "r²SCAN+rVV10", "starting_structure": "a calculated one from the Alexandria database"}, "ground_state": {"method": "r²SCAN+rVV10", "program": "dft", "energy_above_hull_meV_per_atom": 4, "magnetic_order": "none"}, "notes_on_the_results": {"notes": ["This run failed a check, so its figures are only in these notes, as calculated, and aren't given as values. In r²SCAN+rVV10 the least direct gap is only 0.61 eV, under our limit of 0.7 eV, below which a response of third order depends strongly on the gap, and may not be converged.", "d = χ⁽²⁾/2 in pm/V, with x along a, y along b and z normal to both: d₃₃ = −205, d₁₂ = −142, d₁₁ = +141, d₃₂ = +101, d₃₁ = +101, d₁₃ = +1.06, and symmetry gives the rest.", "Kurtz and Perry's root mean square over orientations, as for a powder, is 148 pm/V. With the pump and its harmonic polarised alike, d reaches 205 pm/V, along z.", "The electrons' refractive index at low frequency is 3.028 for light polarised at θ = 79° from z and φ = 0° from x; 3.029 along b; 3.049 at θ = 11° from z and φ = 180° from x (x lies along a, and z is normal to a and b). Miller's ratio, the powder's d over the cube of the mean susceptibility of 8.21, is 0.266 pm/V. The run bounds its own numerical error at 0.10 pm/V in an entry of d."]}, "run_times": {"this_property": ["r²SCAN DFPT Raman tensors and χ⁽²⁾ with their ground state (12 atoms, 3×3×3 k-mesh, 252-point k-mesh for the density and further k-points of its own for the field's response): 84 min on 16 vCPUs (AMD EPYC)."]}}